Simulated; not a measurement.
{"formula": "La10Si3Sb3", "space_group": "P-62m", "property": "electric field gradients and quadrupole couplings", "method": {"name": "r²SCAN", "program": "dft", "known_error": "In our tests on 74 crystals, none a known magnet or with a U, 83 quadrupole couplings lay typically 10% from the measured ones, but small ones can be far off, and in four salts with nearly degenerate d orbitals Fe's Mössbauer splittings were mostly 1.6 to 3 times too large."}, "notes": ["The gradients are for atoms at rest. Vzz is the tensor's principal value of largest size. A coupling is the size of eQVzz/h, for the isotope's tabulated quadrupole moment Q (Stone, IAEA, INDC(NDS)-0833, 2021). A site's number counts its element's sites in the structure's order.", "Spin–orbit coupling is left out, which can move the gradients at and beside Sb. In our tests it moved some heavy elements' by next to nothing, and Bi's in Bi₂Se₃ by over half.", "At La1, La2, La3 and Si, a coarser mesh of k-points may change the gradient by up to a quarter, or by 0.04 × 10²¹ V/m² where it is small.", "The gradients are those of the magnetic state, whose order, uneven filling of the orbitals or slight distortion can give a site a gradient or an asymmetry that the structure's symmetry forbids. Where it makes a site's atoms differ, the largest is given. An NQR line leaves out the hyperfine field of that order, which would split it.", "The remaining notes are on the crystal's structure and ground state.", "r²SCAN can give a metal moments that are too large, or that the real one lacks, and can choose the wrong order."], "caution": "Some of these results are doubtful; see the notes after them.", "structure": {"cell": {"a": 9.381, "c": 6.678}, "sites": [["La", "3f", 0.2634, 0, 0], ["La", "3g", 0.7365, 0, 0.5], ["La", "4h", "1/3", "2/3", 0.2388], ["Si", "3f", 0.6222, 0, 0], ["Sb", "3g", 0.3837, 0, 0.5]], "relaxed_in": "r²SCAN", "starting_structure": "a guess, made by putting other elements into another crystal's structure, and relaxing or resizing it with learned potentials"}, "values": {"sites": {"La1": {"Vzz_1e21_V_per_m2": -12.8, "asymmetry": 0.15, "isotope": "139La", "quadrupole_coupling_size_MHz": 63.9, "highest_NQR_line_MHz": 13.7}, "La2": {"Vzz_1e21_V_per_m2": -8.69, "asymmetry": 0.69, "isotope": "139La", "quadrupole_coupling_size_MHz": 43.3, "highest_NQR_line_MHz": 8.81}, "La3": {"Vzz_1e21_V_per_m2": 12.5, "asymmetry": 0.0, "isotope": "139La", "quadrupole_coupling_size_MHz": 62.4, "highest_NQR_line_MHz": 13.4}, "Si": {"Vzz_1e21_V_per_m2": 1.81, "asymmetry": 0.87}, "Sb": {"Vzz_1e21_V_per_m2": 6.69, "asymmetry": 0.3, "Vzz_axis": "along c", "isotope": "121Sb", "quadrupole_coupling_size_MHz": 87.8, "highest_NQR_line_MHz": 25.9}}}, "ground_state": {"method": "r²SCAN", "program": "dft", "energy_above_hull_meV_per_atom": 62, "magnetic_order": "ferromagnetic"}, "notes_on_the_results": {"notes": ["By Löwdin's projections, Sb's p orbital along the axis of Vzz holds 1.24 electrons, and the two across it 1.26 each on average. These counts move charge from anions to cations, so they compare only between sites with like neighbours, and to about 0.03 electron. In our tests an imbalance of under 0.2 electron followed the gradient poorly.", "Where the asymmetry is near 1, Vzz's sign and axis say little."]}, "run_times": {"this_property": ["r²SCAN single point with electric field gradients, 2 runs (16 atoms, spin-polarised): 88 s (216 k-points) and 2.4 min (490 k-points) on 16 vCPUs (AMD EPYC).", "r²SCAN single point (16 atoms, 216 k-points, spin-polarised): 2.2 min on 16 vCPUs (AMD EPYC).", "Together these used 97 vCPU-minutes."]}}